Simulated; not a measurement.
{"formula": "Zn2Mn9O13", "space_group": "P-1", "property": "effective masses", "method": {"name": "r²SCAN+U without spin–orbit coupling or phonons, as the bare bands' conductivity masses, averaged over each edge's carriers at 300 K", "program": "The DFT code and BoltzTraP2 26.3.1", "known_error": "We have no test on magnets, whose masses depend strongly on the functional and the U."}, "notes": ["A carrier's mass is the harmonic mean over directions.", "The distance to the next band is the least at one k-point, among the states within 0.1 eV of the edge.", "The moments are held in their order, which a real crystal may have lost at 300 K. Another order, even of nearly the same energy, can halve or double a heavy mass.", "Values are capped at 50 mₑ. A heavier mass is only rough, and the interpolation's noise can make it far too light.", "These masses can depend strongly on the U, and with the same U two codes differed by a quarter in one of our tests. Real carriers in such a crystal may hop as small polarons, which are left out.", "The remaining notes are on the crystal's structure and ground state.", "In our tests on oxides, the gap in r²SCAN with a U missed measured ones by 0.5 eV on average, and was about as often too wide as too narrow.", "r²SCAN+U can choose the wrong magnetic order, or give one to a crystal that really has none."], "caution": "Some of these results are doubtful; see the notes after them.", "values": {"electron_mass_mₑ": 2.8, "electron_masses_by_direction_mₑ": {"along [1−10]": 0.97, "at 29° from [110]": 44, "at 8° from c": "over 50"}, "electron_density_of_states_mass_mₑ": 4.3, "effective_density_of_conduction_states_at_300_K_per_cm3": 2.2e+20, "distance_to_the_next_conduction_band_of_its_spin_eV": 0.45, "hole_mass_mₑ": 2.8, "hole_masses_by_direction_mₑ": {"at 2° from [1−10]": 0.95, "at 23° from [110]": 49, "at 2° from the normal to the ab plane": "over 50"}, "hole_density_of_states_mass_mₑ": 5.1, "effective_density_of_valence_states_at_300_K_per_cm3": 2.9e+20, "distance_to_the_next_valence_band_of_its_spin_eV": 0.62}, "structure": {"cell": {"a": 3.209, "b": 4.966, "c": 17.709, "alpha": 97.74, "beta": 94.74, "gamma": 93.18}, "sites": [["Zn", "2i", -0.1973, 0.5216, 0.2735], ["Mn", "1a", 0, 0, 0], ["Mn", "2i", 0.2013, 0.302, 0.5391], ["Mn", "2i", 0.3578, 0.5281, 0.9148], ["Mn", "2i", 0.2592, -0.0169, 0.1829], ["Mn", "2i", 0.324, 0.0856, 0.3677], ["O", "1f", 0.5, 0, 0.5], ["O", "2i", 0.2008, 0.1837, 0.6381], ["O", "2i", 0.2658, 0.279, 0.8164], ["O", "2i", 0.094, 0.2187, 0.1003], ["O", "2i", 0.1847, 0.4271, 0.4403], ["O", "2i", 0.3886, 0.7374, 0.0241], ["O", "2i", 0.2822, 0.2884, 0.2741]], "relaxed_in": "r²SCAN+U (U = 1.7 eV on Mn)", "starting_structure": "a calculated one from the Materials Project"}, "ground_state": {"method": "r²SCAN+U", "program": "dft", "energy_above_hull_meV_per_atom": 35, "magnetic_order": "antiferromagnetic"}, "notes_on_the_results": {"notes": ["Electrons: 0.97 mₑ along [1−10], 43.8 at 29° from [110] and 69 at 8° from c, with a harmonic mean of 2.81. Their density-of-states mass, with all bands and valleys, is 4.28 mₑ. At the edge's own wavevector, the next band of its spin lies 0.60 eV higher. Among the states within 0.1 eV of the edge, that vertical distance falls to about 0.45 eV.", "Holes: 0.95 mₑ at 2° from [1−10], 48.7 at 23° from [110] and 280 at 2° from the normal to the ab plane, with a harmonic mean of 2.78. Their density-of-states mass, with all bands and valleys, is 5.11 mₑ. At the edge's own wavevector, the next band of its spin lies 0.69 eV lower. Among the states within 0.1 eV of the edge, that vertical distance falls to about 0.62 eV.", "The gap of these bands, 0.58 eV, is well under HSE06's, 1.04, but HSE06 can overstate the gaps of such compounds, so either may be the nearer.", "The real crystal may be a metal, without these band edges.", "The magnetic cell is twice as large as the crystal's primitive cell. That folds the bands, so the next band can be the same one, brought from another wavevector.", "The remaining notes are on the crystal's structure and ground state.", "The crystal's relaxation moved far from the starting structure."]}, "run_times": {"this_property": ["r²SCAN+U single point with band energies, 5 runs (48 atoms, 72 k-points, spin-polarised): from 91 s (bands at 58 k-points) to 6.7 min (bands at 320 k-points) on 16 vCPUs (AMD EPYC), summing to 22 min.", "BoltzTraP2, band interpolation and Boltzmann transport (48 atoms, 6 bands, 593 irreducible k-points): 6 s on 4 vCPUs (AMD EPYC).", "Together these used 5.9 vCPU-hours."]}}